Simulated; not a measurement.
{"material": "amorphous Si₀.₆Sr₀.₄O₁.₆ on 4H-SiC", "family": "amorphous insulators on GaN and silicon carbide", "design": {"channel": "4H-SiC", "host": "Si", "guest": "Sr", "share": 0.4, "nitrogen": 0}, "what": "one periodic stack of amorphous Si₀.₆Sr₀.₄O₁.₆ and 4H-SiC(0001), with two interfaces", "formula": "Sr16C120H24O76Si144", "method": "Quenched from the melt with the learned potential PET-MAD, and partly relaxed in r²SCAN with the channel's inner planes held. The barriers use this stack's line-up, HSE06 edges for the channel, and dielectric-dependent PBE0 edges for the vibrating glass. The channel is two mirrored halves, whose backs are capped with hydrogen and face each other across a gap.", "check_against_measurements": {"summary": "Barriers for holes were compared with 18 photoemission values from three groups, mostly of simple oxides on GaN. A change of insulator within one group's values was 0.63 eV off, against 1.03 eV for predicting no change, but among the metal oxides alone it was hardly better than predicting no change. Barriers for electrons failed the same check (1.6 eV off, no better than no change), and oxynitrides, the interface's own dipole and the other properties are unchecked.", "properties": {"barrier for holes": {"bar": "missed, with an error in a change of 0.63 eV, where 0.5 was allowed and predicting no change gives 1.03", "least_change_taken_as_resolved": "0.65 eV"}}, "failed": {"barrier for electrons": "an error in a change of 1.63 eV, against a bar of 0.50 and 1.60 for predicting no change"}}, "known_limit": "Against 12 measured cases on GaN and SiC, ten of this method's conduction edges were within about 0.8 eV, as often high as low. MgO's was about 3 eV too low, and that of an oxide of Al and Ti 1.5 eV too high. So a change in the barrier for electrons between insulators was no better than predicting none.", "caveats": ["By our own rule, a cell is partly crystallised if its cations' strongest Bragg peak is over half a perfect crystal's. Glassy ones have 0.15 to 0.4 of it, and some lie between.", "The hybrid's gaps of these glasses can miss those of real films by about 2 eV either way. Silica's is 9.9 eV against a measured 8.9 (Afanas'ev and Stesmans, 2000), and MgO's barriers on GaN are 2.3 eV for holes and 0.1 for electrons, against a measured 1.2 and 2.8 (Supardan and colleagues, 2019)."], "against_photoemission": "This very pair wasn't compared. In the check's SiO₂ on 4H-SiC, the insulator's conduction edge over the channel's valence edge is 0.13 eV above one group's measured value, and the barrier for holes is 0.88 eV above one group's measured value. This design may miss by another amount.", "quench_ps": 13.8, "partly_crystallised": false, "strongest_bragg_peak_of_the_cations": 0.169, "barriers_ev": {"electrons": 2.76, "holes": 1.818}, "r2scan_gap_at_one_k_point_ev": 1.681, "largest_force_left_ev_angstrom": 0.059, "structure_from_learned_potential": {"lattice_angstrom": [[9.228, 5.328, 0.0], [-9.228, 5.328, 0.0], [0.0, 0.0, 47.342]], "sites_fractional": [["Si", 0.0051, 0.5015, 0.5784], ["Si", 0.1677, 0.8264, 0.5779], ["Si", 0.0056, 0.0005, 0.5762], ["Si", 0.1673, 0.3307, 0.5783], ["Si", 0.336, 0.6705, 0.5749], ["Si", 0.333, 0.1714, 0.5798], ["Si", 0.4965, 0.5065, 0.5772], ["Si", 0.6638, 0.8374, 0.5767], ["Si", 0.4975, 0.0022, 0.5818], ["Si", 0.6703, 0.3371, 0.5804], ["Si", 0.8356, 0.6782, 0.5799], ["Si", 0.8327, 0.1618, 0.5793], ["C", 0.1675, 0.6641, 0.5632], ["C", 0.3327, 0.0025, 0.5674], ["C", 0.1692, 0.1685, 0.5645], ["C", 0.3289, 0.4992, 0.5639], ["C", 0.4995, 0.8394, 0.5644], ["C", 0.5022, 0.3374, 0.567], ["C", 0.667, 0.6702, 0.5654], ["C", 0.8358, 0.9998, 0.5648], ["C", 0.6667, 0.1672, 0.5672], ["C", 0.8365, 0.5063, 0.5678], ["C", 0.0035, 0.833, 0.5648], ["C", 0.9984, 0.3304, 0.5666], ["Si", 0.1664, 0.666, 0.5244], ["Si", 0.3335, 0.0007, 0.5264], ["Si", 0.1675, 0.1671, 0.5251], ["Si", 0.332, 0.4993, 0.5247], ["Si", 0.4999, 0.8353, 0.525], ["Si", 0.5005, 0.3337, 0.5262], ["Si", 0.6671, 0.6672, 0.5255], ["Si", 0.8337, 0.0002, 0.5252], ["Si", 0.6662, 0.1664, 0.5265], ["Si", 0.8338, 0.5015, 0.5264], ["Si", 0.0005, 0.8327, 0.5252], ["Si", 0.9995, 0.3325, 0.5259], ["C", 0.1667, 0.5, 0.5125], ["C", 0.3333, 0.8333, 0.5125], ["C", 0.1667, 1.0, 0.5125], ["C", 0.3333, 0.3333, 0.5125], ["C", 0.5, 0.6667, 0.5125], ["C", 0.5, 0.1667, 0.5125], ["C", 0.6667, 0.5, 0.5125], ["C", 0.8333, 0.8333, 0.5125], ["C", 0.6667, 1.0, 0.5125], ["C", 0.8333, 0.3333, 0.5125], ["C", 0.0, 0.6667, 0.5125], ["C", 0.0, 0.1667, 0.5125], ["Si", 0.1667, 0.5, 0.4725], ["Si", 0.3333, 0.8333, 0.4725], ["Si", 0.1667, 1.0, 0.4725], ["Si", 0.3333, 0.3333, 0.4725], ["Si", 0.5, 0.6667, 0.4725], ["Si", 0.5, 0.1667, 0.4725], ["Si", 0.6667, 0.5, 0.4725], ["Si", 0.8333, 0.8333, 0.4725], ["Si", 0.6667, 1.0, 0.4725], ["Si", 0.8333, 0.3333, 0.4725], ["Si", 0.0, 0.6667, 0.4725], ["Si", 0.0, 0.1667, 0.4725], ["C", 0.1667, 0.6667, 0.4592], ["C", 0.3333, 0.0, 0.4592], ["C", 0.1667, 0.1667, 0.4592], ["C", 0.3333, 0.5, 0.4592], ["C", 0.5, 0.8333, 0.4592], ["C", 0.5, 0.3333, 0.4592], ["C", 0.6667, 0.6667, 0.4592], ["C", 0.8333, 0.0, 0.4592], ["C", 0.6667, 0.1667, 0.4592], ["C", 0.8333, 0.5, 0.4592], ["C", 0.0, 0.8333, 0.4592], ["C", 0.0, 0.3333, 0.4592], ["Si", 0.1667, 0.6667, 0.4193], ["Si", 0.3333, 0.0, 0.4193], ["Si", 0.1667, 0.1667, 0.4193], ["Si", 0.3333, 0.5, 0.4193], ["Si", 0.5, 0.8333, 0.4193], ["Si", 0.5, 0.3333, 0.4193], ["Si", 0.6667, 0.6667, 0.4193], ["Si", 0.8333, 0.0, 0.4193], ["Si", 0.6667, 0.1667, 0.4193], ["Si", 0.8333, 0.5, 0.4193], ["Si", 0.0, 0.8333, 0.4193], ["Si", 0.0, 0.3333, 0.4193], ["C", 1.0, 0.5, 0.4061], ["C", 0.1667, 0.8333, 0.4061], ["C", 0.0, 0.0, 0.4061], ["C", 0.1667, 0.3333, 0.4061], ["C", 0.3333, 0.6667, 0.4061], ["C", 0.3333, 0.1667, 0.4061], ["C", 0.5, 0.5, 0.4061], ["C", 0.6667, 0.8333, 0.4061], ["C", 0.5, 1.0, 0.4061], ["C", 0.6667, 0.3333, 0.4061], ["C", 0.8333, 0.6667, 0.4061], ["C", 0.8333, 0.1667, 0.4061], ["Si", 1.0, 0.5, 0.3661], ["Si", 0.1667, 0.8333, 0.3661], ["Si", 0.0, 0.0, 0.3661], ["Si", 0.1667, 0.3333, 0.3661], ["Si", 0.3333, 0.6667, 0.3661], ["Si", 0.3333, 0.1667, 0.3661], ["Si", 0.5, 0.5, 0.3661], ["Si", 0.6667, 0.8333, 0.3661], ["Si", 0.5, 1.0, 0.3661], ["Si", 0.6667, 0.3333, 0.3661], ["Si", 0.8333, 0.6667, 0.3661], ["Si", 0.8333, 0.1667, 0.3661], ["C", 0.1667, 0.6667, 0.3528], ["C", 0.3333, 0.0, 0.3528], ["C", 0.1667, 0.1667, 0.3528], ["C", 0.3333, 0.5, 0.3528], ["C", 0.5, 0.8333, 0.3528], ["C", 0.5, 0.3333, 0.3528], ["C", 0.6667, 0.6667, 0.3528], ["C", 0.8333, 0.0, 0.3528], ["C", 0.6667, 0.1667, 0.3528], ["C", 0.8333, 0.5, 0.3528], ["C", 0.0, 0.8333, 0.3528], ["C", 0.0, 0.3333, 0.3528], ["H", 0.1667, 0.6667, 0.3302], ["H", 0.3333, 0.0, 0.3302], ["H", 0.1667, 0.1667, 0.3302], ["H", 0.3333, 0.5, 0.3302], ["H", 0.5, 0.8333, 0.3302], ["H", 0.5, 0.3333, 0.3302], ["H", 0.6667, 0.6667, 0.3302], ["H", 0.8333, 0.0, 0.3302], ["H", 0.6667, 0.1667, 0.3302], ["H", 0.8333, 0.5, 0.3302], ["H", 0.0, 0.8333, 0.3302], ["H", 0.0, 0.3333, 0.3302], ["Si", 0.001, 0.5032, 0.0006], ["Si", 0.1628, 0.8314, 0.9977], ["Si", 0.0011, 0.0024, 0.0001], ["Si", 0.1692, 0.3396, 0.999], ["Si", 0.331, 0.6667, 0.0002], ["Si", 0.3361, 0.1698, 0.9961], ["Si", 0.503, 0.5058, 0.9987], ["Si", 0.6686, 0.8347, 0.9999], ["Si", 0.5033, 0.006, 0.9999], ["Si", 0.6662, 0.3363, 0.0009], ["Si", 0.834, 0.6719, 0.0013], ["Si", 0.8334, 0.1696, 0.0003], ["C", 0.1662, 0.6683, 0.0136], ["C", 0.3332, 0.0009, 0.0114], ["C", 0.1685, 0.1709, 0.011], ["C", 0.3338, 0.5023, 0.0133], ["C", 0.5005, 0.8354, 0.0113], ["C", 0.4999, 0.3357, 0.0125], ["C", 0.6679, 0.6705, 0.0141], ["C", 0.8338, 0.0033, 0.0131], ["C", 0.668, 0.1696, 0.0142], ["C", 0.8344, 0.5037, 0.0126], ["C", 0.0016, 0.837, 0.0137], ["C", 0.0006, 0.3352, 0.0129], ["Si", 0.1666, 0.6672, 0.0532], ["Si", 0.3332, 0.0004, 0.0521], ["Si", 0.1675, 0.1677, 0.0523], ["Si", 0.3332, 0.5, 0.053], ["Si", 0.4999, 0.8335, 0.0528], ["Si", 0.4994, 0.3333, 0.0525], ["Si", 0.6667, 0.6673, 0.0534], ["Si", 0.8335, 0.0004, 0.0532], ["Si", 0.6665, 0.1669, 0.0536], ["Si", 0.8336, 0.5008, 0.0532], ["Si", 0.0007, 0.8343, 0.0532], ["Si", 0.0005, 0.3336, 0.0532], ["C", 0.1667, 0.5, 0.0664], ["C", 0.3333, 0.8333, 0.0664], ["C", 0.1667, 1.0, 0.0664], ["C", 0.3333, 0.3333, 0.0664], ["C", 0.5, 0.6667, 0.0664], ["C", 0.5, 0.1667, 0.0664], ["C", 0.6667, 0.5, 0.0664], ["C", 0.8333, 0.8333, 0.0664], ["C", 0.6667, 1.0, 0.0664], ["C", 0.8333, 0.3333, 0.0664], ["C", 0.0, 0.6667, 0.0664], ["C", 0.0, 0.1667, 0.0664], ["Si", 0.1667, 0.5, 0.1064], ["Si", 0.3333, 0.8333, 0.1064], ["Si", 0.1667, 1.0, 0.1064], ["Si", 0.3333, 0.3333, 0.1064], ["Si", 0.5, 0.6667, 0.1064], ["Si", 0.5, 0.1667, 0.1064], ["Si", 0.6667, 0.5, 0.1064], ["Si", 0.8333, 0.8333, 0.1064], ["Si", 0.6667, 1.0, 0.1064], ["Si", 0.8333, 0.3333, 0.1064], ["Si", 0.0, 0.6667, 0.1064], ["Si", 0.0, 0.1667, 0.1064], ["C", 0.1667, 0.6667, 0.1197], ["C", 0.3333, 0.0, 0.1197], ["C", 0.1667, 0.1667, 0.1197], ["C", 0.3333, 0.5, 0.1197], ["C", 0.5, 0.8333, 0.1197], ["C", 0.5, 0.3333, 0.1197], ["C", 0.6667, 0.6667, 0.1197], ["C", 0.8333, 0.0, 0.1197], ["C", 0.6667, 0.1667, 0.1197], ["C", 0.8333, 0.5, 0.1197], ["C", 0.0, 0.8333, 0.1197], ["C", 0.0, 0.3333, 0.1197], ["Si", 0.1667, 0.6667, 0.1596], ["Si", 0.3333, 0.0, 0.1596], ["Si", 0.1667, 0.1667, 0.1596], ["Si", 0.3333, 0.5, 0.1596], ["Si", 0.5, 0.8333, 0.1596], ["Si", 0.5, 0.3333, 0.1596], ["Si", 0.6667, 0.6667, 0.1596], ["Si", 0.8333, 0.0, 0.1596], ["Si", 0.6667, 0.1667, 0.1596], ["Si", 0.8333, 0.5, 0.1596], ["Si", 0.0, 0.8333, 0.1596], ["Si", 0.0, 0.3333, 0.1596], ["C", 1.0, 0.5, 0.1727], ["C", 0.1667, 0.8333, 0.1727], ["C", 0.0, 0.0, 0.1727], ["C", 0.1667, 0.3333, 0.1727], ["C", 0.3333, 0.6667, 0.1727], ["C", 0.3333, 0.1667, 0.1727], ["C", 0.5, 0.5, 0.1727], ["C", 0.6667, 0.8333, 0.1727], ["C", 0.5, 1.0, 0.1727], ["C", 0.6667, 0.3333, 0.1727], ["C", 0.8333, 0.6667, 0.1727], ["C", 0.8333, 0.1667, 0.1727], ["Si", 1.0, 0.5, 0.2127], ["Si", 0.1667, 0.8333, 0.2127], ["Si", 0.0, 0.0, 0.2127], ["Si", 0.1667, 0.3333, 0.2127], ["Si", 0.3333, 0.6667, 0.2127], ["Si", 0.3333, 0.1667, 0.2127], ["Si", 0.5, 0.5, 0.2127], ["Si", 0.6667, 0.8333, 0.2127], ["Si", 0.5, 1.0, 0.2127], ["Si", 0.6667, 0.3333, 0.2127], ["Si", 0.8333, 0.6667, 0.2127], ["Si", 0.8333, 0.1667, 0.2127], ["C", 0.1667, 0.6667, 0.2261], ["C", 0.3333, 0.0, 0.2261], ["C", 0.1667, 0.1667, 0.2261], ["C", 0.3333, 0.5, 0.2261], ["C", 0.5, 0.8333, 0.2261], ["C", 0.5, 0.3333, 0.2261], ["C", 0.6667, 0.6667, 0.2261], ["C", 0.8333, 0.0, 0.2261], ["C", 0.6667, 0.1667, 0.2261], ["C", 0.8333, 0.5, 0.2261], ["C", 0.0, 0.8333, 0.2261], ["C", 0.0, 0.3333, 0.2261], ["H", 0.1667, 0.6667, 0.2487], ["H", 0.3333, 0.0, 0.2487], ["H", 0.1667, 0.1667, 0.2487], ["H", 0.3333, 0.5, 0.2487], ["H", 0.5, 0.8333, 0.2487], ["H", 0.5, 0.3333, 0.2487], ["H", 0.6667, 0.6667, 0.2487], ["H", 0.8333, 0.0, 0.2487], ["H", 0.6667, 0.1667, 0.2487], ["H", 0.8333, 0.5, 0.2487], ["H", 0.0, 0.8333, 0.2487], ["H", 0.0, 0.3333, 0.2487], ["Sr", 0.9507, 0.5345, 0.7848], ["O", 0.2056, 0.5713, 0.8639], ["O", 0.1402, 0.7174, 0.8238], ["O", 0.5206, 0.6569, 0.6571], ["Si", 0.6239, 0.2885, 0.8974], ["Si", 0.8888, 0.7975, 0.7597], ["O", 0.1721, 0.9831, 0.8949], ["O", 0.5344, 0.0325, 0.9646], ["Sr", 0.1309, 0.0909, 0.7135], ["O", 0.2334, 0.5419, 0.6479], ["O", 0.1495, 0.5268, 0.9189], ["O", 0.2447, 0.3021, 0.7423], ["O", 0.1365, 0.1613, 0.6604], ["O", 0.6496, 0.4854, 0.6553], ["Si", 0.2961, 0.1236, 0.878], ["O", 0.2339, 0.2198, 0.7975], ["O", 0.1303, 0.6924, 0.6585], ["O", 0.9244, 0.8576, 0.7277], ["O", 0.0208, 0.9984, 0.6106], ["Si", 0.6786, 0.1838, 0.9531], ["O", 0.0141, 0.5017, 0.9653], ["O", 0.1454, 0.8131, 0.9642], ["O", 0.2436, 0.6702, 0.7106], ["O", 0.6755, 0.9066, 0.8188], ["Sr", 0.7274, 0.5443, 0.8534], ["O", 0.1605, 0.5376, 0.757], ["O", 0.009, 0.8484, 0.6585], ["Si", 0.7297, 0.9859, 0.6332], ["O", 0.1634, 0.7812, 0.6108], ["Si", 0.163, 0.5121, 0.9526], ["Sr", 0.1387, 0.3069, 0.8356], ["O", 0.9685, 0.6015, 0.8692], ["O", 0.3047, 0.9794, 0.649], ["O", 0.6761, 0.4512, 0.9076], ["O", 0.3702, 0.9155, 0.7398], ["O", 0.9776, 0.983, 0.9652], ["Si", 0.5281, 0.5149, 0.6696], ["O", 0.8391, 0.8254, 0.9204], ["O", 0.9447, 0.5257, 0.7273], ["O", 0.6683, 0.2898, 0.8655], ["O", 0.4735, 0.5328, 0.61], ["O", 0.6778, 0.3245, 0.9662], ["Sr", 0.9336, 0.6244, 0.9207], ["Si", 0.6774, 0.349, 0.649], ["Si", 0.4531, 0.0725, 0.7593], ["O", 0.3403, 0.1348, 0.754], ["O", 0.4967, 0.0036, 0.6162], ["Si", 0.6416, 0.5229, 0.7844], ["O", 0.1673, 0.3665, 0.9634], ["O", 0.5531, 0.5265, 0.7021], ["O", 0.6487, 0.0278, 0.6564], ["O", 0.8207, 0.3823, 0.6654], ["O", 0.6347, 0.6443, 0.8048], ["O", 0.0547, 0.3792, 0.7065], ["Si", 0.9226, 0.8717, 0.6331], ["O", 0.0073, 0.4387, 0.8271], ["Sr", 0.606, 0.8061, 0.9036], ["Sr", 0.5659, 0.0816, 0.8381], ["Si", 0.7823, 0.9344, 0.8476], ["O", 0.36, 0.7914, 0.9007], ["Sr", 0.3096, 0.7585, 0.7863], ["O", 0.9562, 0.0389, 0.8412], ["O", 0.7282, 0.0131, 0.8698], ["O", 0.0355, 0.5057, 0.6128], ["O", 0.6716, 0.1941, 0.9192], ["O", 0.3083, 0.6519, 0.9652], ["O", 0.0193, 0.7974, 0.7762], ["O", 0.3417, 0.0861, 0.8484], ["O", 0.3388, 0.6793, 0.6106], ["Si", 0.4813, 0.0226, 0.6535], ["Si", 0.3143, 0.8457, 0.709], ["O", 0.6509, 0.8546, 0.6106], ["Sr", 0.4052, 0.3784, 0.9271], ["Si", 0.2852, 0.6207, 0.895], ["Si", 0.1743, 0.645, 0.629], ["O", 0.5256, 0.7601, 0.7717], ["O", 0.1836, 0.8787, 0.6985], ["Si", 0.3189, 0.2661, 0.7683], ["O", 0.8352, 0.6899, 0.9664], ["O", 0.8177, 0.1737, 0.9649], ["Si", 0.3884, 0.5731, 0.6344], ["O", 0.7501, 0.6204, 0.7574], ["O", 0.6909, 0.8382, 0.9649], ["Sr", 0.8326, 0.6363, 0.7023], ["O", 0.4424, 0.1921, 0.8999], ["O", 0.5098, 0.5222, 0.9656], ["O", 0.8316, 0.1372, 0.6143], ["O", 0.4378, 0.0166, 0.7911], ["Sr", 0.3219, 0.9604, 0.931], ["O", 0.3382, 0.1701, 0.9624], ["O", 0.3282, 0.1921, 0.6143], ["Sr", 0.9932, 0.0532, 0.8961], ["Si", 0.8356, 0.8339, 0.9537], ["Sr", 0.0096, 0.3212, 0.6565], ["Si", 0.2474, 0.2473, 0.6362], ["Sr", 0.132, 0.9586, 0.8178], ["O", 0.4823, 0.4181, 0.7705], ["Si", 0.074, 0.5842, 0.8469], ["O", 0.5441, 0.1966, 0.6607], ["O", 0.4346, 0.9177, 0.684], ["O", 0.3698, 0.4001, 0.6531], ["Sr", 0.4049, 0.56, 0.7371], ["O", 0.6812, 0.3399, 0.6145], ["O", 0.8298, 0.9325, 0.6494], ["Si", 0.6587, 0.8006, 0.7924], ["O", 0.1756, 0.3178, 0.6132], ["O", 0.401, 0.5676, 0.8981], ["O", 0.7496, 0.7821, 0.8609], ["O", 0.6077, 0.1763, 0.7461], ["Si", 0.096, 0.5223, 0.7254], ["O", 0.2374, 0.2389, 0.8774], ["O", 0.817, 0.8796, 0.7768], ["Si", 0.1632, 0.8561, 0.6641], ["O", 0.8412, 0.7222, 0.6139], ["O", 0.7097, 0.4479, 0.8026], ["Sr", 0.777, 0.262, 0.712]]}, "structure_after_r2scan": {"lattice_angstrom": [[9.228, 5.328, 0.0], [-9.228, 5.328, 0.0], [0.0, 0.0, 47.342]], "sites_fractional": [["Si", 0.004, 0.4996, 0.5787], ["Si", 0.167, 0.825, 0.5784], ["Si", 0.0047, 0.9987, 0.5767], ["Si", 0.1664, 0.329, 0.5785], ["Si", 0.3354, 0.6686, 0.5752], ["Si", 0.3322, 0.1696, 0.58], ["Si", 0.4961, 0.5048, 0.5777], ["Si", 0.663, 0.8354, 0.5771], ["Si", 0.4962, 1.0, 0.582], ["Si", 0.6694, 0.3351, 0.5809], ["Si", 0.835, 0.6765, 0.5804], ["Si", 0.832, 0.1602, 0.5796], ["C", 0.1669, 0.6627, 0.5635], ["C", 0.3319, 0.0008, 0.5676], ["C", 0.1681, 0.1667, 0.5647], ["C", 0.3286, 0.4976, 0.5641], ["C", 0.4989, 0.8375, 0.5646], ["C", 0.5019, 0.3361, 0.5673], ["C", 0.6664, 0.6686, 0.5657], ["C", 0.8351, 0.9982, 0.565], ["C", 0.6661, 0.1657, 0.5675], ["C", 0.8356, 0.5046, 0.5682], ["C", 0.0028, 0.8316, 0.5651], ["C", 0.9978, 0.329, 0.5668], ["Si", 0.1664, 0.6657, 0.5247], ["Si", 0.3332, 0.0003, 0.5265], ["Si", 0.1672, 0.1667, 0.5253], ["Si", 0.3318, 0.499, 0.5249], ["Si", 0.4998, 0.8349, 0.5252], ["Si", 0.5005, 0.3336, 0.5264], ["Si", 0.667, 0.6669, 0.5257], ["Si", 0.8336, 0.9998, 0.5254], ["Si", 0.6661, 0.166, 0.5266], ["Si", 0.8337, 0.5013, 0.5266], ["Si", 0.0005, 0.8324, 0.5255], ["Si", 0.9994, 0.3322, 0.526], ["C", 0.1667, 0.5, 0.5125], ["C", 0.3333, 0.8333, 0.5125], ["C", 0.1667, 1.0, 0.5125], ["C", 0.3333, 0.3333, 0.5125], ["C", 0.5, 0.6667, 0.5125], ["C", 0.5, 0.1667, 0.5125], ["C", 0.6667, 0.5, 0.5125], ["C", 0.8333, 0.8333, 0.5125], ["C", 0.6667, 1.0, 0.5125], ["C", 0.8333, 0.3333, 0.5125], ["C", 0.0, 0.6667, 0.5125], ["C", 0.0, 0.1667, 0.5125], ["Si", 0.1667, 0.5, 0.4725], ["Si", 0.3333, 0.8333, 0.4725], ["Si", 0.1667, 1.0, 0.4725], ["Si", 0.3333, 0.3333, 0.4725], ["Si", 0.5, 0.6667, 0.4725], ["Si", 0.5, 0.1667, 0.4725], ["Si", 0.6667, 0.5, 0.4725], ["Si", 0.8333, 0.8333, 0.4725], ["Si", 0.6667, 1.0, 0.4725], ["Si", 0.8333, 0.3333, 0.4725], ["Si", 0.0, 0.6667, 0.4725], ["Si", 0.0, 0.1667, 0.4725], ["C", 0.1667, 0.6667, 0.4592], ["C", 0.3333, 0.0, 0.4592], ["C", 0.1667, 0.1667, 0.4592], ["C", 0.3333, 0.5, 0.4592], ["C", 0.5, 0.8333, 0.4592], ["C", 0.5, 0.3333, 0.4592], ["C", 0.6667, 0.6667, 0.4592], ["C", 0.8333, 0.0, 0.4592], ["C", 0.6667, 0.1667, 0.4592], ["C", 0.8333, 0.5, 0.4592], ["C", 0.0, 0.8333, 0.4592], ["C", 0.0, 0.3333, 0.4592], ["Si", 0.1667, 0.6667, 0.4193], ["Si", 0.3333, 0.0, 0.4193], ["Si", 0.1667, 0.1667, 0.4193], ["Si", 0.3333, 0.5, 0.4193], ["Si", 0.5, 0.8333, 0.4193], ["Si", 0.5, 0.3333, 0.4193], ["Si", 0.6667, 0.6667, 0.4193], ["Si", 0.8333, 0.0, 0.4193], ["Si", 0.6667, 0.1667, 0.4193], ["Si", 0.8333, 0.5, 0.4193], ["Si", 0.0, 0.8333, 0.4193], ["Si", 0.0, 0.3333, 0.4193], ["C", 1.0, 0.5, 0.4061], ["C", 0.1667, 0.8333, 0.4061], ["C", 0.0, 0.0, 0.4061], ["C", 0.1667, 0.3333, 0.4061], ["C", 0.3333, 0.6667, 0.4061], ["C", 0.3333, 0.1667, 0.4061], ["C", 0.5, 0.5, 0.4061], ["C", 0.6667, 0.8333, 0.4061], ["C", 0.5, 1.0, 0.4061], ["C", 0.6667, 0.3333, 0.4061], ["C", 0.8333, 0.6667, 0.4061], ["C", 0.8333, 0.1667, 0.4061], ["Si", 1.0, 0.5, 0.3661], ["Si", 0.1667, 0.8333, 0.3661], ["Si", 0.0, 0.0, 0.3661], ["Si", 0.1667, 0.3333, 0.3661], ["Si", 0.3333, 0.6667, 0.3661], ["Si", 0.3333, 0.1667, 0.3661], ["Si", 0.5, 0.5, 0.3661], ["Si", 0.6667, 0.8333, 0.3661], ["Si", 0.5, 1.0, 0.3661], ["Si", 0.6667, 0.3333, 0.3661], ["Si", 0.8333, 0.6667, 0.3661], ["Si", 0.8333, 0.1667, 0.3661], ["C", 0.1667, 0.6667, 0.3528], ["C", 0.3333, 0.0, 0.3528], ["C", 0.1667, 0.1667, 0.3528], ["C", 0.3333, 0.5, 0.3528], ["C", 0.5, 0.8333, 0.3528], ["C", 0.5, 0.3333, 0.3528], ["C", 0.6667, 0.6667, 0.3528], ["C", 0.8333, 0.0, 0.3528], ["C", 0.6667, 0.1667, 0.3528], ["C", 0.8333, 0.5, 0.3528], ["C", 0.0, 0.8333, 0.3528], ["C", 0.0, 0.3333, 0.3528], ["H", 0.1667, 0.6667, 0.3302], ["H", 0.3333, 0.0, 0.3302], ["H", 0.1667, 0.1667, 0.3302], ["H", 0.3333, 0.5, 0.3302], ["H", 0.5, 0.8333, 0.3302], ["H", 0.5, 0.3333, 0.3302], ["H", 0.6667, 0.6667, 0.3302], ["H", 0.8333, 0.0, 0.3302], ["H", 0.6667, 0.1667, 0.3302], ["H", 0.8333, 0.5, 0.3302], ["H", 0.0, 0.8333, 0.3302], ["H", 0.0, 0.3333, 0.3302], ["Si", 0.0001, 0.5005, 0.0011], ["Si", 0.1619, 0.8287, 0.9984], ["Si", 0.9996, 0.999, 0.0003], ["Si", 0.1678, 0.3364, 0.9995], ["Si", 0.3294, 0.6635, 0.0004], ["Si", 0.3343, 0.1653, 0.9967], ["Si", 0.5015, 0.5021, 0.9987], ["Si", 0.668, 0.8314, 0.0002], ["Si", 0.5018, 0.0027, 0.0007], ["Si", 0.665, 0.3329, 0.0011], ["Si", 0.8332, 0.6682, 0.0018], ["Si", 0.8325, 0.1667, 0.0009], ["C", 0.1656, 0.6659, 0.014], ["C", 0.3323, 0.998, 0.012], ["C", 0.1671, 0.1679, 0.0112], ["C", 0.3333, 0.4999, 0.0134], ["C", 0.4997, 0.8324, 0.0115], ["C", 0.4989, 0.3328, 0.0125], ["C", 0.6666, 0.667, 0.0142], ["C", 0.833, 0.0007, 0.0133], ["C", 0.667, 0.1671, 0.0146], ["C", 0.8332, 0.5004, 0.0129], ["C", 0.0005, 0.8344, 0.014], ["C", 0.9995, 0.3326, 0.0133], ["Si", 0.1665, 0.6667, 0.0533], ["Si", 0.333, 0.9997, 0.0523], ["Si", 0.1671, 0.1671, 0.0522], ["Si", 0.3332, 0.4996, 0.0529], ["Si", 0.4997, 0.8327, 0.0527], ["Si", 0.4993, 0.3328, 0.0524], ["Si", 0.6664, 0.6666, 0.0534], ["Si", 0.8333, 1.0, 0.0532], ["Si", 0.6663, 0.1666, 0.0537], ["Si", 0.8333, 0.5002, 0.0532], ["Si", 0.0005, 0.8338, 0.0533], ["Si", 0.0002, 0.3331, 0.0532], ["C", 0.1667, 0.5, 0.0664], ["C", 0.3333, 0.8333, 0.0664], ["C", 0.1667, 1.0, 0.0664], ["C", 0.3333, 0.3333, 0.0664], ["C", 0.5, 0.6667, 0.0664], ["C", 0.5, 0.1667, 0.0664], ["C", 0.6667, 0.5, 0.0664], ["C", 0.8333, 0.8333, 0.0664], ["C", 0.6667, 1.0, 0.0664], ["C", 0.8333, 0.3333, 0.0664], ["C", 0.0, 0.6667, 0.0664], ["C", 0.0, 0.1667, 0.0664], ["Si", 0.1667, 0.5, 0.1064], ["Si", 0.3333, 0.8333, 0.1064], ["Si", 0.1667, 1.0, 0.1064], ["Si", 0.3333, 0.3333, 0.1064], ["Si", 0.5, 0.6667, 0.1064], ["Si", 0.5, 0.1667, 0.1064], ["Si", 0.6667, 0.5, 0.1064], ["Si", 0.8333, 0.8333, 0.1064], ["Si", 0.6667, 1.0, 0.1064], ["Si", 0.8333, 0.3333, 0.1064], ["Si", 0.0, 0.6667, 0.1064], ["Si", 0.0, 0.1667, 0.1064], ["C", 0.1667, 0.6667, 0.1197], ["C", 0.3333, 0.0, 0.1197], ["C", 0.1667, 0.1667, 0.1197], ["C", 0.3333, 0.5, 0.1197], ["C", 0.5, 0.8333, 0.1197], ["C", 0.5, 0.3333, 0.1197], ["C", 0.6667, 0.6667, 0.1197], ["C", 0.8333, 0.0, 0.1197], ["C", 0.6667, 0.1667, 0.1197], ["C", 0.8333, 0.5, 0.1197], ["C", 0.0, 0.8333, 0.1197], ["C", 0.0, 0.3333, 0.1197], ["Si", 0.1667, 0.6667, 0.1596], ["Si", 0.3333, 0.0, 0.1596], ["Si", 0.1667, 0.1667, 0.1596], ["Si", 0.3333, 0.5, 0.1596], ["Si", 0.5, 0.8333, 0.1596], ["Si", 0.5, 0.3333, 0.1596], ["Si", 0.6667, 0.6667, 0.1596], ["Si", 0.8333, 0.0, 0.1596], ["Si", 0.6667, 0.1667, 0.1596], ["Si", 0.8333, 0.5, 0.1596], ["Si", 0.0, 0.8333, 0.1596], ["Si", 0.0, 0.3333, 0.1596], ["C", 1.0, 0.5, 0.1727], ["C", 0.1667, 0.8333, 0.1727], ["C", 0.0, 0.0, 0.1727], ["C", 0.1667, 0.3333, 0.1727], ["C", 0.3333, 0.6667, 0.1727], ["C", 0.3333, 0.1667, 0.1727], ["C", 0.5, 0.5, 0.1727], ["C", 0.6667, 0.8333, 0.1727], ["C", 0.5, 1.0, 0.1727], ["C", 0.6667, 0.3333, 0.1727], ["C", 0.8333, 0.6667, 0.1727], ["C", 0.8333, 0.1667, 0.1727], ["Si", 1.0, 0.5, 0.2127], ["Si", 0.1667, 0.8333, 0.2127], ["Si", 0.0, 0.0, 0.2127], ["Si", 0.1667, 0.3333, 0.2127], ["Si", 0.3333, 0.6667, 0.2127], ["Si", 0.3333, 0.1667, 0.2127], ["Si", 0.5, 0.5, 0.2127], ["Si", 0.6667, 0.8333, 0.2127], ["Si", 0.5, 1.0, 0.2127], ["Si", 0.6667, 0.3333, 0.2127], ["Si", 0.8333, 0.6667, 0.2127], ["Si", 0.8333, 0.1667, 0.2127], ["C", 0.1667, 0.6667, 0.2261], ["C", 0.3333, 0.0, 0.2261], ["C", 0.1667, 0.1667, 0.2261], ["C", 0.3333, 0.5, 0.2261], ["C", 0.5, 0.8333, 0.2261], ["C", 0.5, 0.3333, 0.2261], ["C", 0.6667, 0.6667, 0.2261], ["C", 0.8333, 0.0, 0.2261], ["C", 0.6667, 0.1667, 0.2261], ["C", 0.8333, 0.5, 0.2261], ["C", 0.0, 0.8333, 0.2261], ["C", 0.0, 0.3333, 0.2261], ["H", 0.1667, 0.6667, 0.2487], ["H", 0.3333, 0.0, 0.2487], ["H", 0.1667, 0.1667, 0.2487], ["H", 0.3333, 0.5, 0.2487], ["H", 0.5, 0.8333, 0.2487], ["H", 0.5, 0.3333, 0.2487], ["H", 0.6667, 0.6667, 0.2487], ["H", 0.8333, 0.0, 0.2487], ["H", 0.6667, 0.1667, 0.2487], ["H", 0.8333, 0.5, 0.2487], ["H", 0.0, 0.8333, 0.2487], ["H", 0.0, 0.3333, 0.2487], ["Sr", 0.938, 0.4965, 0.7851], ["O", 0.1951, 0.5423, 0.8644], ["O", 0.1319, 0.6852, 0.8236], ["O", 0.5178, 0.6506, 0.6579], ["Si", 0.616, 0.265, 0.8969], ["Si", 0.8738, 0.7651, 0.761], ["O", 0.1639, 0.9583, 0.8965], ["O", 0.532, 0.0269, 0.9654], ["Sr", 0.1194, 0.067, 0.7135], ["O", 0.2333, 0.542, 0.6486], ["O", 0.1417, 0.5176, 0.9193], ["O", 0.2238, 0.2648, 0.7451], ["O", 0.1334, 0.1553, 0.6604], ["O", 0.6444, 0.4773, 0.6563], ["Si", 0.2883, 0.0928, 0.8783], ["O", 0.2243, 0.179, 0.7993], ["O", 0.1234, 0.6859, 0.6586], ["O", 0.9159, 0.8297, 0.7294], ["O", 0.0198, 0.9956, 0.6112], ["Si", 0.6762, 0.1762, 0.9536], ["O", 0.0126, 0.4974, 0.9659], ["O", 0.145, 0.8096, 0.965], ["O", 0.2336, 0.654, 0.7104], ["O", 0.6607, 0.8684, 0.8208], ["Sr", 0.718, 0.5116, 0.8523], ["O", 0.1521, 0.515, 0.7565], ["O", 0.0066, 0.8465, 0.6596], ["Si", 0.7289, 0.9833, 0.6334], ["O", 0.1634, 0.7798, 0.6114], ["Si", 0.1596, 0.5057, 0.9528], ["Sr", 0.1263, 0.2723, 0.8353], ["O", 0.9602, 0.5753, 0.8688], ["O", 0.3005, 0.9764, 0.6499], ["O", 0.6661, 0.4284, 0.9066], ["O", 0.3772, 0.8989, 0.7384], ["O", 0.9757, 0.9767, 0.9655], ["Si", 0.5209, 0.506, 0.67], ["O", 0.8381, 0.8132, 0.9209], ["O", 0.9349, 0.501, 0.7274], ["O", 0.661, 0.2603, 0.8654], ["O", 0.4735, 0.5305, 0.6106], ["O", 0.6753, 0.3178, 0.9663], ["Sr", 0.9245, 0.6131, 0.9196], ["Si", 0.6735, 0.342, 0.6494], ["Si", 0.4548, 0.0536, 0.7585], ["O", 0.3332, 0.1055, 0.7543], ["O", 0.4916, 0.9968, 0.6165], ["Si", 0.6286, 0.4879, 0.7846], ["O", 0.1647, 0.3615, 0.9641], ["O", 0.5397, 0.5093, 0.7028], ["O", 0.6479, 0.0255, 0.6565], ["O", 0.8157, 0.375, 0.6664], ["O", 0.6247, 0.6081, 0.8061], ["O", 0.0523, 0.362, 0.706], ["Si", 0.9217, 0.869, 0.6337], ["O", 0.9942, 0.4055, 0.8279], ["Sr", 0.5969, 0.7729, 0.905], ["Sr", 0.5587, 0.0502, 0.8383], ["Si", 0.7707, 0.8977, 0.8491], ["O", 0.3585, 0.7702, 0.8999], ["Sr", 0.2979, 0.7403, 0.7854], ["O", 0.9438, 0.0017, 0.8423], ["O", 0.7229, 0.9803, 0.8717], ["O", 0.0342, 0.503, 0.6132], ["O", 0.6693, 0.1803, 0.9198], ["O", 0.3047, 0.6467, 0.9654], ["O", 0.9988, 0.7606, 0.7787], ["O", 0.3322, 0.0444, 0.8498], ["O", 0.3373, 0.6758, 0.611], ["Si", 0.4767, 0.0155, 0.6532], ["Si", 0.3113, 0.8296, 0.708], ["O", 0.6493, 0.8514, 0.611], ["Sr", 0.4054, 0.3581, 0.9282], ["Si", 0.2768, 0.5982, 0.895], ["Si", 0.1726, 0.6424, 0.6292], ["O", 0.5045, 0.7183, 0.7745], ["O", 0.1826, 0.8686, 0.699], ["Si", 0.3053, 0.2293, 0.7697], ["O", 0.8344, 0.6834, 0.9669], ["O", 0.8157, 0.1689, 0.9657], ["Si", 0.387, 0.5703, 0.6347], ["O", 0.7347, 0.5885, 0.7577], ["O", 0.6915, 0.8323, 0.9651], ["Sr", 0.8194, 0.6086, 0.7031], ["O", 0.4354, 0.1666, 0.9001], ["O", 0.5069, 0.5144, 0.9655], ["O", 0.8309, 0.1349, 0.6146], ["O", 0.4455, 0.9959, 0.7901], ["Sr", 0.3206, 0.9373, 0.9314], ["O", 0.3348, 0.1602, 0.963], ["O", 0.327, 0.1889, 0.6145], ["Sr", 0.9898, 0.0386, 0.8967], ["Si", 0.8357, 0.827, 0.954], ["Sr", 0.009, 0.3185, 0.6559], ["Si", 0.2436, 0.2417, 0.6361], ["Sr", 0.1154, 0.9207, 0.8209], ["O", 0.466, 0.3849, 0.772], ["Si", 0.0645, 0.5536, 0.8469], ["O", 0.5398, 0.1895, 0.6611], ["O", 0.428, 0.9001, 0.6822], ["O", 0.3645, 0.3942, 0.6532], ["Sr", 0.3848, 0.5228, 0.739], ["O", 0.68, 0.336, 0.6151], ["O", 0.8281, 0.9296, 0.65], ["Si", 0.6419, 0.7626, 0.7941], ["O", 0.174, 0.3158, 0.6136], ["O", 0.3856, 0.5378, 0.8999], ["O", 0.7353, 0.7441, 0.8621], ["O", 0.6077, 0.1659, 0.7458], ["Si", 0.0885, 0.5038, 0.7249], ["O", 0.2312, 0.2089, 0.8758], ["O", 0.7981, 0.8448, 0.7777], ["Si", 0.1595, 0.8501, 0.6645], ["O", 0.841, 0.7192, 0.6146], ["O", 0.6966, 0.4109, 0.8022], ["Sr", 0.772, 0.2356, 0.7112]]}, "definitions": "The barrier for holes is the channel's valence edge less the insulator's, and that for electrons is the insulator's conduction edge less the channel's. By our own rule, the glass's valence edge passes over one filled level for every 20 anions, which in oxides usually puts it 0.2 to 0.7 eV under the highest, and with nitrogen can put it further. Its conduction edge passes over up to as many empty levels that are spread over fewer than ten atoms.", "run_times": ["r²SCAN and HSE06 on the channel's crystal (8 atoms): 8 s on 16 vCPUs (Intel Xeon).", "melt, quench and vibrations of the glass with PET-MAD, 6 runs (112 atoms): 1,061 to 1,990 s each on 4 vCPUs (AMD EPYC, Intel Xeon).", "r²SCAN relaxation of the glass in the DFT code, 6 runs (112 atoms): 178 to 519 s each on 16 vCPUs (AMD EPYC, Intel Xeon).", "levels of the glass in the DFT code, once with HSE06 and twice with dielectric-dependent PBE0, 6 runs (112 atoms): 252 to 807 s each on 16 vCPUs (AMD EPYC).", "melt and quench of the insulator on the channel with PET-MAD, 10 runs (284 atoms): 754 to 1,979 s each on 16 vCPUs (AMD EPYC, Intel Xeon).", "r²SCAN relaxation of the stack in the DFT code, 10 runs (380 atoms): 244 to 595 s each on 16 vCPUs (AMD EPYC, Intel Xeon)."]}